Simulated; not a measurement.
{"formula": "Ba3SiS5", "space_group": "I4/mcm", "property": "lattice thermal conductivity", "of": {"temperature_K": 300}, "method": {"name": "the phonons' Boltzmann equation with three-phonon, four-phonon and isotope scattering, and wave-like tunnelling between branches, on forces from r²SCAN+rVV10", "program": "The DFT code, phono3py 4.13 and FourPhonon 1.3, with our own scripts for the force constants", "known_error": "In our test of r²SCAN near 300 K on 44 crystals that are bonded in three dimensions, it lay typically 13% above single crystals' measured values and 50% above polycrystals', and one in ten was off by a factor of 2."}, "notes": ["The crystal is taken as perfectly ordered, and any mixing of its elements on one kind of site, as in a solid solution, would usually lower the conductivity, and greatly if their masses differ widely.", "The conductivity is a mean over directions, for the perfect lattice as it is at 0 K, whether or not that survives to this temperature.", "The force constants were fitted to the forces in 66 randomly displaced supercells, with Born charges found by perturbation theory with r²SCAN.", "The strongest bonds set the cubic forces' share, which says little of a loosely held atom.", "The carriers' medians are weighted by the heat that each mode carries, and that of the free path needn't be the product of the other two. These medians follow whichever modes still carry the heat, so more scattering can raise them.", "Branches are counted from the lowest at each wavevector.", "The phonons' mesh has 490 wavevectors, and a listed mode's share of the heat is that of all its equivalent wavevectors together. The modes nearest Γ also stand for the longer waves that the mesh misses, so their shares, and those of the lowest frequencies, depend on the mesh. The four-phonon rates are sampled at random, so the lifetime and share of a mode that is scattered mostly that way can be far off.", "Tunnelling between branches is in the conductivity, and is left out of the shares of the heat and of the medians.", "An element's sites are numbered in the order in which the structure lists them.", "Wavevectors q are in the reciprocal axes of the conventional cell.", "The remaining notes are on the crystal's structure and ground state.", "The gap in r²SCAN+rVV10 is typically 20 to 30% too narrow, by our tests."], "structure": {"cell": {"a": 8.428, "c": 13.456}, "sites": [["Ba", "4a", 0, 0, 0.25], ["Ba", "8h", 0.1654, 0.6654, 0], ["Si", "4b", 0, 0.5, 0.25], ["S", "4c", 0, 0, 0], ["S", "16l", 0.1409, 0.6409, 0.3453]], "relaxed_in": "r²SCAN+rVV10", "starting_structure": "a calculated one from the Alexandria database"}, "values": {"conductivity_W_per_m_K": 0.94, "conductivity_by_axis_W_per_m_K": {"a": 0.91, "b": 0.91, "c": 1.0}, "isotopically_pure_conductivity_W_per_m_K": 0.96, "conductivity_in_100_nm_grains_W_per_m_K": 0.81, "conductivity_by_axis_within_one_100_nm_grain_W_per_m_K": {"a": 0.79, "b": 0.79, "c": 0.85}, "frequency_below_which_heat_is_carried_in_100_nm_grains_cm-1": {"50%": 46, "90%": 175}, "percent_of_heat_by_the_lowest_three_branches_in_100_nm_grains": 57, "lattice_thermal_diffusivity_mm2_per_s": 0.66, "isochoric_heat_capacity_MJ_per_m3_K": 1.42, "heat_carriers": {"median_free_path_nm": 10, "median_speed_km_per_s": 2.1, "median_lifetime_ps": 4.3, "percent_of_heat_capacity_that_carries_half_the_heat": 0.98}, "frequency_below_which_heat_is_carried_cm-1": {"50%": 39, "90%": 154}, "percent_of_heat_by_frequency_cm-1": {"0 to 25": 28, "25 to 50": 35, "50 to 75": 10, "75 to 100": 9, "100 to 125": 4, "125 to 150": 4, "150 to 175": 2, "175 to 200": 1, "200 to 225": 4, "over 225": 4}, "percent_of_heat_by_branch": {"1": 26, "2": 19, "3": 19, "4": 2, "5": 2, "6": 1, "7 to 54": 31}, "modes_that_carry_the_most_heat": [{"branch": 3, "at": "q = (0, 0, 1/5)", "equivalent_wavevectors": 2, "frequency_cm-1": 21, "speed_km_per_s": 4.2, "lifetime_ps": 37, "percent_of_heat": 5.1}, {"branch": 3, "at": "q = (1/7, 0, 0)", "equivalent_wavevectors": 4, "frequency_cm-1": 23, "speed_km_per_s": 4.0, "lifetime_ps": 14, "percent_of_heat": 4.0}, {"branch": 1, "at": "q = (1/7, 0, 0)", "equivalent_wavevectors": 4, "frequency_cm-1": 15, "speed_km_per_s": 2.5, "lifetime_ps": 33, "percent_of_heat": 3.9}, {"branch": 3, "at": "q = (1/7, 0, 1/5)", "equivalent_wavevectors": 8, "frequency_cm-1": 34, "speed_km_per_s": 4.3, "lifetime_ps": 5.3, "percent_of_heat": 2.9}, {"branch": 2, "at": "q = (1/7, 0, 1/5)", "equivalent_wavevectors": 8, "frequency_cm-1": 21, "speed_km_per_s": 2.7, "lifetime_ps": 13, "percent_of_heat": 2.7}, {"branch": 3, "at": "q = (1/7, 1/7, 0)", "equivalent_wavevectors": 4, "frequency_cm-1": 33, "speed_km_per_s": 4.0, "lifetime_ps": 11, "percent_of_heat": 2.6}, {"branch": 1, "at": "q = (1/7, 0, 1/5)", "equivalent_wavevectors": 8, "frequency_cm-1": 16, "speed_km_per_s": 2.0, "lifetime_ps": 20, "percent_of_heat": 2.5}, {"branch": 2, "at": "q = (1/7, 0, 0)", "equivalent_wavevectors": 4, "frequency_cm-1": 17, "speed_km_per_s": 2.9, "lifetime_ps": 13, "percent_of_heat": 2.0}], "heat_capacity_weighted_anharmonic_linewidth_percent_of_frequency": 3.8, "cubic_forces_at_classical_thermal_displacements_percent_of_harmonic": 19, "four_phonon_percent_of_heat_carrying_phonons_scattering": 16, "tunnelling_percent_of_conductivity": 21}, "ground_state": {"method": "r²SCAN+rVV10", "program": "dft", "energy_above_hull_meV_per_atom": 21, "magnetic_order": "none"}, "notes_on_the_results": {"notes": ["The conductivity would be 17% higher without four-phonon scattering, and unchanged in the relaxation-time approximation.", "Our own correction for the longest sound waves, which phono3py's mesh samples poorly, gives 10% of the conductivity.", "The grains' walls are taken to scatter every phonon. The conductivity in grains includes 0.20 W/(m K) of tunnelling, which was calculated again with the walls' scattering added to the modes' widths. The values by axis within one grain include tunnelling.", "Tunnelling isn't calculated again for the mean values without four-phonon scattering and with one isotope of each element, but is held at 0.20 W/(m K).", "By the fitted force constants, the lowest optical mode at Γ is 48 cm⁻¹, with 82% of its kinetic energy on Ba (43% on Ba2 and 39% on Ba1) and 15% on S (15% on S2); and the lowest mode of the waves that double the cell, at q = (1/2, 1/2, 0), is 42 cm⁻¹, with 51% of its kinetic energy on Ba (51% on Ba2) and 42% on S (33% on S2). A mode can be low because its atoms are heavy, so these shares needn't show which atom is held most loosely.", "A separate calculation of its harmonic spectrum, by frozen waves, found no imaginary mode at its own wavevectors.", "The remaining notes are on the crystal's structure and ground state.", "The crystal lies 21 meV per atom above another structure of this formula, a measured one (COD 2107161) in space group Pnma."]}, "run_times": {"this_property": ["Drawing of randomly displaced supercells: 2 s on 4 vCPUs (AMD EPYC).", "r²SCAN+rVV10 single point, 70 runs: from 7 s (54 atoms, 4 k-points) to 51 s (90 atoms, 12 k-points) on 16 vCPUs (AMD EPYC), summing to 20 min.", "r²SCAN DFPT permittivity and Born charges with their ground state (18 atoms, 32 k-points, further k-points of its own for the field's response): 21 s on 16 vCPUs (AMD EPYC).", "phono3py and FourPhonon, phonon Boltzmann transport with three-phonon scattering and randomly sampled four-phonon processes, after a fit of force constants to given forces (18 atoms, 490 three-phonon q-points): 3.9 min on 16 vCPUs (Intel Xeon).", "Together these used 6.6 vCPU-hours."]}}